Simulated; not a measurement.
{"formula": "Pt5Cu7", "space_group": "C222", "property": "plasma frequency and Fermi velocity", "method": {"name": "r²SCAN", "program": "The DFT code and BoltzTraP2 26.3.1", "known_error": "In our tests on 28 metals, its plasma frequencies missed the measured ones by 13% in the median and were mostly too high, most of all in the magnets Fe and FeSn, at 1.7 and 2.6 times the measured."}, "notes": ["BoltzTraP2 interpolated the bands from 1477 irreducible k-points. The sums over the Fermi surface are at 300 K, without spin–orbit coupling. The plasma frequency is Drude's, unscreened. All electrons are taken to have one mean free path λ, which isn't calculated. Correlations that make electrons heavier are left out."], "values": {"plasma_frequency_eV": 4.58, "rms_fermi_velocity_1e5_m_per_s": 5.79, "resistivity_times_mean_free_path_1e-16_ohm_m2": 14.6, "lowest_plasma_frequency_eV": 3.62, "highest_plasma_frequency_eV": 5.91, "resistivity_times_mean_free_path_along_best_axis_1e-16_ohm_m2": 9.22, "resistivity_times_mean_free_path_along_worst_axis_1e-16_ohm_m2": 22.8}, "structure": {"cell": {"a": 5.27, "b": 7.522, "c": 8.055}, "sites": [["Pt", "2a", 0, 0, 0], ["Pt", "4i", 0, 0, 0.3358], ["Pt", "4k", 0.25, 0.25, 0.8297], ["Cu", "2b", 0, 0.5, 0], ["Cu", "4j", 0, 0.5, 0.3389], ["Cu", "4k", 0.25, 0.25, 0.1682], ["Cu", "4k", 0.25, 0.25, 0.4982]], "relaxed_in": "r²SCAN", "starting_structure": "a calculated one from the Alexandria database"}, "ground_state": {"method": "r²SCAN", "program": "dft", "energy_above_hull_meV_per_atom": 24, "magnetic_order": "none"}, "notes_on_the_results": {"notes": ["The plasma frequency is 5.91 eV along c, 3.87 along a and 3.62 along b, with a root mean square of 4.58. On their own k-mesh, these sums have 0.32 states per eV and atom at the Fermi level.", "The resistivity times λ is 9.22 × 10⁻¹⁶ Ω m² along c, 18.6 along a and 22.8 along b, with a harmonic mean of 14.6."]}, "run_times": {"this_property": ["r²SCAN single point with band energies, 9 runs (12 atoms, 288 k-points): from 16 s (bands at 228 k-points) to 47 s (bands at 541 k-points) on 16 vCPUs (AMD EPYC), summing to 5.2 min.", "BoltzTraP2, band interpolation and Boltzmann transport, 4 runs (12 atoms): from 6 s (7 bands, 93 irreducible k-points) to 22 s (9 bands, 1,477 irreducible k-points) on 4 vCPUs (AMD EPYC), summing to 43 s.", "Together these used 86 vCPU-minutes."]}}